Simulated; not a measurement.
{"formula": "Ba2Rh3AuSn4", "space_group": "P-4m2", "property": "Mössbauer parameters", "of": {"nucleus": "197Au"}, "method": {"name": "r²SCAN", "program": "dft", "known_error": "Those of linear gold(I) were 11 to 38% too small, and those of square-planar gold(III) up to 1.9 mm/s off, most of all where the measured one is near zero."}, "notes": ["Spin–orbit coupling is left out, which can move the gradients at and beside Au and Sn. In our tests it moved some heavy elements' by next to nothing, and Bi's in Bi₂Se₃ by over half.", "The line was fitted to shifts from −1.47 to +2.45 mm/s, so one outside that range may be further off."], "structure": {"cell": {"a": 4.759, "c": 10.625}, "sites": [["Ba", "2g", 0, 0.5, 0.2452], ["Rh", "1a", 0, 0, 0], ["Rh", "2g", 0, 0.5, 0.6212], ["Au", "1b", 0.5, 0.5, 0], ["Sn", "1c", 0.5, 0.5, 0.5], ["Sn", "1d", 0, 0, 0.5], ["Sn", "2g", 0, 0.5, 0.8728]], "relaxed_in": "r²SCAN", "starting_structure": "a calculated one from the Alexandria database"}, "values": {"sites": {"Au": {"isomer_shift_mm_per_s": null, "quadrupole_splitting_mm_per_s": 1.5, "Vzz_1e21_V_per_m2": 14.2, "asymmetry": 0, "Vzz_axis": "along c"}}}, "ground_state": {"method": "r²SCAN", "program": "dft", "energy_above_hull_meV_per_atom": 62, "magnetic_order": "none"}, "notes_on_the_results": {"notes": ["The parameters are for atoms at rest. Velocities are for the γ ray of 77.3 keV. The splitting has the sign of eQVzz, for the ground level's tabulated quadrupole moment Q of +547 mb (Stone, IAEA, INDC(NDS)-0833, 2021).", "At Au the isomer shift comes out as +3.46 mm/s.", "By Löwdin's projections in the DFT code, Au's d orbitals hold 9.63 electrons, and dxy + dx²−y² − (dxz + dyz)/2 − dz² is −0.01, with z along the axis of Vzz. These counts move charge from anions to cations, so they compare only between sites with like neighbours, and to about 0.03 electron. A positive imbalance makes Vzz more positive, but uneven p orbitals, which aren't counted, often outweigh it.", "The isomer shift is against a source in Pt, from the density at the nucleus by a straight line that is fitted to the measured shifts of 12 sites. It misses those by nearly a fifth of their range, so the shift isn't given as a value."]}, "run_times": {"this_property": ["r²SCAN single point with electric field gradients (10 atoms, 1,620 k-points): 79 s on 4 vCPUs (Intel Xeon).", "r²SCAN single point with electric field gradients on a coarser k-mesh as a check (10 atoms, 768 k-points): 38 s on 4 vCPUs (Intel Xeon).", "r²SCAN single point (10 atoms, 384 k-points): 51 s on 4 vCPUs (AMD EPYC).", "Together these used 11 vCPU-minutes."]}}